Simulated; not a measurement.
{"formula": "MgPt2B", "space_group": "P6_222", "property": "relaxed structure and formation energy", "method": {"name": "r²SCAN", "program": "our DFT code", "known_error": "On alloys and other crystals with few anions or none in our tests, it missed measured formation enthalpies by 0.05 eV per atom and volumes by 1.5% on average. Its competing phases and elements may have used any of our builds. Put on one zero, their energies agreed within 0.13 meV per atom in nine of ten, but about one magnetic run in fifty ended in another state."}, "notes": ["A learned potential took the relaxation's first steps, and DFT finished it. No distortion of lower symmetry was looked for, except any that an order of spins or orbitals brings, so the crystal may be unstable against one.", "The values with spin–orbit coupling rest on a further run, with no atom moved. All the others leave it out. In our tests on six compounds, our DFT code and VASP differed by 0.01 eV per atom on average in the coupling's effect on the formation energy.", "The hull is built from a list of measured and predicted phases of these elements, in the same method. Most of those were relaxed by a learned potential and then loosely by DFT, which in a few left the potential's cell as it was.", "In our tests the cohesive energies of 22 transition metals missed by 0.4 eV per atom on average, and a compound carries its elements' errors in proportion.", "The states at the Fermi level are averaged over about 0.1 eV.", "The formation energy is relative to hcp Mg, fcc Pt and α-rhombohedral B.", "Our list of phases has no other structure of this formula, so none was compared."], "structure": {"cell": {"a": 5.221, "c": 7.573}, "sites": [["Mg", "3c", 0.5, 0, 0], ["Pt", "6i", 0.1477, 0.2954, 0], ["B", "3d", 0.5, 0, 0.5]], "relaxed_in": "r²SCAN", "before_relaxation": {"source": "a calculated one, made by putting other elements into a structure from the Materials Project or the Crystallography Open Database and relaxing it with the learned potential PET-OMat", "space_group": "P6_222", "cell": {"a": 5.272, "c": 7.589}, "sites": [["Mg", "3c", 0.5, 0, 0], ["Pt", "6i", 0.1472, 0.2944, 0], ["B", "3d", 0.5, 0, 0.5]]}}, "values": {"formation_energy_eV_per_atom": -0.574, "energy_above_hull_meV_per_atom": 52, "cohesive_energy_eV_per_atom": 5.39, "band_gap_eV": 0.0, "states_at_fermi_level_per_eV_per_atom": 0.38, "unenhanced_sommerfeld_coefficient_mJ_per_K2_per_mol_of_atoms": 0.9, "density_g_per_cm3": 11.85, "volume_Å3_per_atom": 14.9, "magnetic_order": "none", "formation_energy_with_spin_orbit_eV_per_atom": -0.543, "band_gap_with_spin_orbit_eV": 0.0, "states_at_fermi_level_with_spin_orbit_per_eV_per_atom": 0.4, "dimensions_of_bonding": 3, "is_polar": false, "nearest_neighbours_Å": {"Pt–B": 2.04, "Mg–B": 2.9}, "neighbours": {"Mg": "4 B at 2.90 Å and 10 Pt (4 at 2.93, 4 at 2.99 and 2 at 3.19 Å)", "Pt": "2 B at 2.04 Å (126° apart), 3 Pt (1 at 2.67 and 2 at 2.86 Å) and 5 Mg (2 at 2.93, 2 at 2.99 and 1 at 3.19 Å)", "B": "4 Pt at 2.04 Å and 4 Mg at 2.90 Å"}, "shortest_distances_of_other_pairs_Å": {"Mg–Mg": 3.63}, "lowest_mixture_of_other_formulas": [{"formula": "Mg2Pt6B", "space_group": "Fm-3m", "share_of_atoms": 0.621, "formation_energy_eV_per_atom": -0.702, "structure_is_from": "Alexandria"}, {"formula": "MgB7", "space_group": "Imma", "share_of_atoms": 0.207, "formation_energy_eV_per_atom": -0.16, "structure_is_from": "the Materials Project"}, {"formula": "MgPt", "space_group": "P4/mmm", "share_of_atoms": 0.172, "formation_energy_eV_per_atom": -0.912, "structure_is_by_analogy": true}], "energy_above_that_mixture_meV_per_atom": 52}, "notes_on_the_results": {"notes": ["No lower state came from starting with parallel spins."]}, "run_times": {"relaxation_and_ground_state": ["The learned potential PET-MAD, first guess at the structure, which DFT may not use (12 atoms): 11 s on 4 vCPUs (AMD EPYC).", "Our DFT code, r²SCAN single point, 5 runs (12 atoms): from 10 s (245 k-points, light settings) to 31 s (245 k-points, spin-polarised, light settings) on 4 vCPUs, summing to 92 s.", "Our DFT code, r²SCAN relaxation, 2 runs (12 atoms, 5 steps): 7 s (245 k-points) and 15 s (700 k-points) on 16 vCPUs (AMD EPYC).", "Our DFT code, r²SCAN single point with band energies (12 atoms, 384 k-points, bands at 129 k-points): 11 s on 16 vCPUs (AMD EPYC).", "Our DFT code, r²SCAN single point with density of states (12 atoms, 144 k-points, 1,152-point k-mesh for the density of states): 22 s on 4 vCPUs (AMD EPYC).", "Our DFT code, r²SCAN+SOC single point with density of states (12 atoms, 144 k-points, 1,152-point k-mesh for the density of states): 28 s on 16 vCPUs (AMD EPYC).", "Together these used 25 vCPU-minutes."]}}